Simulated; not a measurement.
{"formula": "TiAg3", "space_group": "P4/nmm", "property": "relaxed structure and formation energy", "method": {"name": "r²SCAN", "program": "dft", "known_error": "On alloys and other crystals with few anions or none in our tests, it missed measured formation enthalpies by 0.05 eV per atom and volumes by 1.5% on average. Its competing phases and elements may have used one too. Put on one zero, their energies agreed within 0.13 meV per atom in nine of ten, but about one magnetic run in fifty ended in another state."}, "notes": ["A learned potential took the relaxation's first steps, and DFT finished it. No distortion of lower symmetry was looked for, except any that an order of spins or orbitals brings, so the crystal may be unstable against one.", "The hull is built from a list of measured and predicted phases of these elements, in the same method. Most of those were relaxed by a learned potential and then loosely by DFT, which in a few left the potential's cell as it was.", "In our tests the cohesive energies of 22 transition metals missed by 0.4 eV per atom on average, and a compound carries its elements' errors in proportion.", "The states at the Fermi level are averaged over about 0.1 eV.", "A label such as Ag1 counts that element's sites, in the structure's order.", "The formation energy is relative to ω-Ti (lower in r²SCAN than its usual form) and fcc Ag."], "structure": {"origin_choice": 2, "cell": {"a": 2.887, "c": 16.514}, "sites": [["Ti", "2c", 0.25, 0.25, 0.0575], ["Ag", "2c", 0.25, 0.25, 0.3121], ["Ag", "2c", 0.25, 0.25, 0.5626], ["Ag", "2c", 0.25, 0.25, 0.8142]], "relaxed_in": "r²SCAN", "before_relaxation": {"source": "a calculated one from the Alexandria database", "space_group": "P4/nmm", "origin_choice": 2, "cell": {"a": 2.916, "c": 16.652}, "sites": [["Ti", "2c", 0.25, 0.25, 0.0564], ["Ag", "2c", 0.25, 0.25, 0.3106], ["Ag", "2c", 0.25, 0.25, 0.5632], ["Ag", "2c", 0.25, 0.25, 0.8168]]}}, "values": {"formation_energy_eV_per_atom": -0.025, "energy_above_hull_meV_per_atom": 2, "cohesive_energy_eV_per_atom": 3.35, "band_gap_eV": 0.0, "states_at_fermi_level_per_eV_per_atom": 0.32, "unenhanced_sommerfeld_coefficient_mJ_per_K2_per_mol_of_atoms": 0.76, "density_g_per_cm3": 8.96, "volume_Å3_per_atom": 17.21, "magnetic_order": "none", "dimensions_of_bonding": 3, "is_polar": false, "nearest_neighbours_Å": {"Ti–Ti": 2.79, "Ag–Ag": 2.89}, "neighbours": {"Ti": "8 Ti (4 at 2.79 and 4 at 2.89 Å) and 4 Ag at 2.94 Å [cuboctahedron]", "Ag1": "12 Ag (4 at 2.89, 4 at 2.91 and 4 at 2.92 Å) [cuboctahedron]", "Ag2": "12 Ag (4 at 2.89 and 8 at 2.91 Å) [cuboctahedron]", "Ag3": "8 Ag (4 at 2.89 and 4 at 2.92 Å) and 4 Ti at 2.94 Å [cuboctahedron]"}, "lowest_mixture_of_other_formulas": [{"formula": "TiAg", "space_group": "P4/nmm", "share_of_atoms": 0.5, "formation_energy_eV_per_atom": -0.054, "structure_is_from": "the Materials Project"}, {"formula": "Ag", "share_of_atoms": 0.5}], "energy_above_that_mixture_meV_per_atom": 2}, "notes_on_the_results": {"notes": ["Learned potentials relaxed some other structures of this formula and put them higher, and DFT didn't calculate them. The nearest is in space group Pmmn, and is estimated to lie about 125 meV per atom higher.", "The relaxed crystal is itself among the listed phases, one from Alexandria.", "No lower state came from starting with parallel or opposed spins."]}, "run_times": {"relaxation_and_ground_state": ["The learned potential PET-MAD, first guess at the structure, which DFT may not use (8 atoms): 12 s on 4 vCPUs (Intel Xeon).", "r²SCAN single point, 8 runs: from 6 s (8 atoms, 64 k-points, spin-polarised) to 50 s (8 atoms, 288 k-points, spin-polarised, light settings) on 4 vCPUs, summing to 3.0 min.", "r²SCAN single point, 2 runs (16 atoms, 144 k-points, spin-polarised, light settings): 26 to 34 s each on 16 vCPUs (AMD EPYC).", "r²SCAN relaxation, 2 runs (8 atoms): 11 s (324 k-points, 6 steps) and 28 s (676 k-points, 5 steps) on 4 vCPUs.", "r²SCAN single point with band energies (8 atoms, 392 k-points, bands at 175 k-points): 29 s on 4 vCPUs (Intel Xeon 6975P-C).", "Together these used 33 vCPU-minutes."]}}